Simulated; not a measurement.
{"formula": "TiCoIn", "space_group": "Cmcm", "property": "electric field gradients and quadrupole couplings", "method": {"name": "r²SCAN", "program": "dft", "known_error": "In our tests on 74 crystals, none a known magnet or with a U, 83 quadrupole couplings lay typically 10% from the measured ones, but small ones can be far off, and in four salts with nearly degenerate d orbitals Fe's Mössbauer splittings were mostly 1.6 to 3 times too large."}, "notes": ["The gradients are for atoms at rest. Vzz is the tensor's principal value of largest size. A coupling is the size of eQVzz/h, for the isotope's tabulated quadrupole moment Q (Stone, IAEA, INDC(NDS)-0833, 2021).", "Spin–orbit coupling is left out, which can move the gradients at and beside In. In our tests it moved some heavy elements' by next to nothing, and Bi's in Bi₂Se₃ by over half.", "The gradients are those of the magnetic state, whose order, uneven filling of the orbitals or slight distortion can give a site a gradient or an asymmetry that the structure's symmetry forbids. Where it makes a site's atoms differ, the largest is given. An NQR line leaves out the hyperfine field of that order, which would split it.", "The remaining notes are on the crystal's structure and ground state.", "r²SCAN puts the magnetic metals Cr, Fe and Co too low in energy beside many of their compounds, so one that has been made can seem unstable, most of all where that element is among its competing phases.", "r²SCAN can give a metal moments that are too large, or that the real one lacks, and can choose the wrong order."], "caution": "Some of these results are doubtful; see the notes after them.", "structure": {"cell": {"a": 3.045, "b": 16.75, "c": 3.976}, "sites": [["Ti", "4c", 0, 0.0726, 0.25], ["Co", "4c", 0, 0.4538, 0.25], ["In", "4c", 0, 0.3027, 0.25]], "relaxed_in": "r²SCAN", "starting_structure": "a calculated one from the Alexandria database"}, "values": {"sites": {"Ti": {"Vzz_1e21_V_per_m2": 4.79, "asymmetry": 0.7, "isotope": "49Ti", "quadrupole_coupling_size_MHz": 28.6, "highest_NQR_line_MHz": 5.82}, "Co": {"Vzz_1e21_V_per_m2": 7.24, "asymmetry": 0.34, "isotope": "59Co", "quadrupole_coupling_size_MHz": 73.5, "highest_NQR_line_MHz": 15.6}, "In": {"Vzz_1e21_V_per_m2": -11.6, "asymmetry": 0.33, "Vzz_axis": "along b (towards a neighbouring Co)", "isotope": "115In", "quadrupole_coupling_size_MHz": 216, "highest_NQR_line_MHz": 35.7}}}, "ground_state": {"method": "r²SCAN", "program": "dft", "energy_above_hull_meV_per_atom": 140, "magnetic_order": "antiferromagnetic"}, "notes_on_the_results": {"notes": ["By Löwdin's projections, In's p orbital along the axis of Vzz holds 0.86 electrons, and the two across it 0.70 each on average. These counts move charge from anions to cations, so they compare only between sites with like neighbours, and to about 0.03 electron. In our tests an imbalance of under 0.2 electron followed the gradient poorly.", "At Ti and Co, a coarser mesh of k-points may change the gradient by up to a quarter, or by 0.04 × 10²¹ V/m² where it is small."]}, "run_times": {"this_property": ["r²SCAN single point with electric field gradients, 2 runs (6 atoms, spin-polarised): 2.1 min (1,980 k-points) and 3.4 min (3,960 k-points) on 16 vCPUs (Intel Xeon).", "r²SCAN single point (6 atoms, 1,080 k-points, spin-polarised): 1.8 min on 16 vCPUs (Intel Xeon).", "Together these used 2.0 vCPU-hours."]}}